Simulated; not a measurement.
{"formula": "La2Rh4InSb3", "space_group": "P-4m2", "property": "Mössbauer parameters", "of": {"nucleus": "121Sb"}, "method": {"name": "r²SCAN", "program": "dft", "known_error": "In our tests its isomer shifts missed 16 measured ones by 0.5 mm/s on average, and its quadrupole couplings missed 83 measured ones of various elements, three of them Sb's, by 10% in the median."}, "notes": ["The parameters are for atoms at rest. Velocities are for the γ ray of 37.13 keV. The coupling is eQVzz, for the ground level's tabulated quadrupole moment Q of −543 mb (Stone, IAEA, INDC(NDS)-0833, 2021). A site's number counts its element's sites in the structure's order.", "The hyperfine field rests on the calculated magnetic order, leaves out its orbital and dipolar parts, and isn't given as a value. At Sb in Pd₂MnSb it was 15% too large (Phys. Rev. C 13, OSTI 7362589).", "The isomer shift is against InSb, from the density at the nucleus by a straight line that is fitted to the measured shifts of 16 sites. In our tests that line put InSb itself at +0.47 mm/s, and not at zero. How well it ranks similar crystals hasn't been tested.", "Spin–orbit coupling is left out, which can move the gradients at and beside In and Sb. In our tests it moved some heavy elements' by next to nothing, and Bi's in Bi₂Se₃ by over half.", "The gradients are those of the magnetic state, whose order, uneven filling of the orbitals or slight distortion can give a site a gradient or an asymmetry that the structure's symmetry forbids.", "The remaining notes are on the crystal's structure and ground state.", "The magnetic orders were compared without spin–orbit coupling, which is strong on Rh, and can change which is lowest."], "caution": "The crystal's structure or ground state is in some doubt; see the notes after the results.", "structure": {"cell": {"a": 4.49, "c": 10.761}, "sites": [["La", "2g", 0, 0.5, 0.2484], ["Rh", "1a", 0, 0, 0], ["Rh", "1b", 0.5, 0.5, 0], ["Rh", "2g", 0, 0.5, 0.632], ["In", "1c", 0.5, 0.5, 0.5], ["Sb", "1d", 0, 0, 0.5], ["Sb", "2g", 0, 0.5, 0.8704]], "relaxed_in": "r²SCAN", "starting_structure": "a calculated one from the Alexandria database"}, "values": {"sites": {"Sb1": {"isomer_shift_mm_per_s": 1.96, "quadrupole_coupling_mm_per_s": 3.57, "Vzz_1e21_V_per_m2": -8.13, "asymmetry": 0, "Vzz_axis": "along c", "contact_hyperfine_field_T": null}, "Sb2": {"isomer_shift_mm_per_s": 2.13, "quadrupole_coupling_mm_per_s": 1.83, "Vzz_1e21_V_per_m2": -4.17, "asymmetry": 0.04, "Vzz_axis": "along c (towards a neighbouring Rh)", "contact_hyperfine_field_T": null}}, "mean_isomer_shift_mm_per_s": 2.08}, "ground_state": {"method": "r²SCAN", "program": "dft", "energy_above_hull_meV_per_atom": 0, "magnetic_order": "ferromagnetic", "kind_of_order_is_decided_in_this_method": false}, "notes_on_the_results": {"notes": ["At Sb1 the calculation gives a contact hyperfine field of −1.1 T, counted as positive along the crystal's net spin moment.", "At Sb2 the calculation gives a contact hyperfine field of +4.2 T, counted as positive along the crystal's net spin moment.", "By Löwdin's projections, Sb1's valence shell holds 1.45 s and 3.37 p electrons, of which the p orbital along the axis of Vzz holds 1.20 electrons, and the two across it 1.09 each on average; Sb2's valence shell holds 1.49 s and 3.43 p electrons, of which the p orbital along the axis of Vzz holds 1.14 electrons, and the two across it 1.15 each on average. These counts move charge from anions to cations, so they compare only between sites with like neighbours, and to about 0.03 electron. In our tests an imbalance of under 0.2 electron followed the gradient poorly. In a few test crystals an s electron was worth about −19 mm/s of shift, and a p electron +1.", "The remaining notes are on the crystal's structure and ground state.", "The magnetic order is undecided, since the lowest states are too close to rank with confidence. DFT often gives a metal weak moments that the real one lacks, so this one's may not be real."]}, "run_times": {"this_property": ["r²SCAN single point with electric field gradients, 2 runs (10 atoms, spin-polarised): 55 s (800 k-points) and 1.8 min (1,960 k-points) on 16 vCPUs (AMD EPYC).", "r²SCAN single point (10 atoms, 512 k-points, spin-polarised): 51 s on 16 vCPUs (AMD EPYC).", "Together these used 58 vCPU-minutes."]}}